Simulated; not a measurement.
{"formula": "Ba4Y2Cu5FeO14", "space_group": "Cmmm", "property": "surface energy and work function", "of": {"face": "(1 3 0)", "terminations": ["O, with O at 0.08 Å, O at 0.39 Å, O at 1.02 Å, BaCu at 1.19 Å and YCu at 1.38 Å beneath it as cut", "O, with O at 0.27 Å and O at 0.90 Å beneath it as cut"]}, "method": {"name": "r²SCAN on a slab", "program": "dft", "known_error": "In our r²SCAN tests on four faces of Fe and Ni, work functions were 0.25 to 1.0 eV too low, and Fe's mean surface energy matched measurement; other magnets' are untested."}, "notes": ["The slab was started in the crystal's magnetic order, and no other was tried at the face.", "The surface stress is rough: in our test on one face of a metal, it went from 0.8 to 1.9 N/m with the mesh and the thickness.", "The moments are sizes, for each element's outermost atoms, however deep those lie. Each is within a sphere whose radius is about 0.4 of its atom's shortest bond, so a change in that bond at the face changes the value by that alone.", "The cut parts a slightly buckled plane of atoms, and a face that ends in the whole plane can have very different values.", "The cut breaks 19.0 Ba–O (2.73 to 2.97 Å), 6.3 Cu–O (1.93 to 2.41 Å), 3.2 Y–O (2.40 Å) and 1.6 Fe–O (1.91 Å) bonds per nm², for the two new faces together.", "The slab's two sides differ, so its energy and stress are their means, and any pair of numbers is in the order of the terminations.", "The slab's atoms weren't shaken in DFT, so any distortion that orders the orbitals at the face may have been missed. In our tests with a U on six faces whose ions have a choice of orbitals, shaking lowered two surface energies, by 12 and 23%.", "The slab is bare and stoichiometric. A learned potential (PET-OMat) chose its cut and starting positions, from which r²SCAN relaxed it, with its middle held. A reconstruction may have been missed, and no other thickness was tried.", "The remaining notes are on the crystal's structure and ground state.", "r²SCAN binds monovalent Cu in oxides too weakly against divalent Cu and the metal, by about 0.1 eV for each Cu atom in our test against measurement. So it makes Cu₂O unstable against CuO and Cu, though the real one is stable.", "Without a U, r²SCAN can turn an insulating oxide or halide with moments into a metal.", "r²SCAN can give a metal moments that are too large, or that the real one lacks, and can choose the wrong order."], "caution": "Some of these results are doubtful; see the notes after them.", "values": {"mean_surface_energy_J_per_m2": 1.11, "work_function_eV": [5.28, 4.25], "mean_tensile_surface_stress_averaged_over_directions_N_per_m": 0.8, "outer_atoms_move_out_from_slab_middle_A": [{"O": -0.34}, {"O": -0.03}], "moment_within_spheres_of_topmost_atoms_μB": [{"Cu": 0.44, "Fe": 2.51}, {"Cu": 0.4, "Fe": 2.4}], "their_moment_within_spheres_in_the_crystal_μB": [{"Cu": 0.43, "Fe": 2.51}, {"Cu": 0.46, "Fe": 2.51}]}, "structure": {"cell": {"a": 7.703, "b": 23.408, "c": 3.837}, "sites": [["Ba", "8p", 0.2491, 0.4073, 0], ["Y", "4e", 0.25, 0.25, 0], ["Cu", "2c", 0.5, 0, 0.5], ["Cu", "4j", 0, 0.1802, 0.5], ["Cu", "4j", 0, 0.3216, 0.5], ["Fe", "2d", 0, 0, 0.5], ["O", "4h", 0.2473, 0, 0.5], ["O", "4i", 0, 0.189, 0], ["O", "4i", 0, 0.3112, 0], ["O", "4j", 0, 0.0771, 0.5], ["O", "4j", 0, 0.4207, 0.5], ["O", "8q", 0.2495, 0.1892, 0.5]], "relaxed_in": "r²SCAN", "starting_structure": "a calculated one from the Alexandria database", "slab": {"atoms": 104, "thickness_A": 11.0, "surface_cell": {"a": 7.67, "b": 16.45, "gamma": 90.0}}}, "ground_state": {"method": "r²SCAN", "program": "dft", "energy_above_hull_meV_per_atom": 21, "magnetic_order": "antiferromagnetic"}, "notes_on_the_results": {"notes": ["In r²SCAN+U (U = 2.5 eV on Fe) the crystal is a metal. Here it's relaxed and cut without the U, which our slabs keep only for closed shells, or for magnets with a clear gap. The slab's d or f electrons may still have settled in other orbitals than the crystal's, which isn't checked directly.", "Another cut of this face gives 1.08 J/m², as the mean of its two sides.", "Another cut of this face gives 1.04 J/m², as the mean of its two sides."]}, "run_times": {"this_property": ["The learned potential PET-OMat, first guess at the structure, which DFT may not use (52 atoms): 14 s on 4 vCPUs (AMD EPYC).", "The learned potential PET-OMat, screening and relaxations of candidate slabs, 6 runs: from 9 s (at most 96 atoms) to 3.2 min (at most 141 atoms, 1 face) on 16 vCPUs (Intel Xeon), summing to 10 min.", "r²SCAN relaxation in a fixed cell, 7 runs (spin-polarised, cell with vacuum): from 65 s (52 atoms, 25 k-points, 5 steps) to 83 min (104 atoms, 15 k-points, 15 steps) on 16 vCPUs, summing to 2.4 h.", "r²SCAN single point, 10 runs (spin-polarised): from 2.6 min (52 atoms, 384 k-points) to 38 min (104 atoms, 40 k-points, cell with vacuum) on 16 vCPUs, summing to 2.1 h.", "r²SCAN single point with band energies (104 atoms, 40 k-points, bands at 17 k-points, spin-polarised, cell with vacuum): 28 min on 16 vCPUs (Intel Xeon).", "Together these used 83 vCPU-hours.", "These runs were for 7 cuts of its faces together."]}}